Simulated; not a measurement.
{"formula": "BiInS3", "space_group": "P2_1/m", "property": "infrared spectrum", "method": {"name": "r²SCAN+rVV10, from the harmonic vibrations at Γ and the Born charges, with the response to a field in r²SCAN", "program": "dft", "known_error": "In our tests of r²SCAN on 200 measured infrared and Raman lines of 41 crystals, half of the frequencies were within 1.6% and nine in ten within 7%, soft ones worst, but no intensity was compared with a measurement."}, "notes": ["By symmetry, the optical modes are 10Ag + 5Bg, seen in Raman spectra alone; and 4Au + 8Bu, seen in infrared spectra alone.", "Only a few kinds of bond are examined in naming a mode's motion, so it may also stretch others.", "The lines are at their harmonic, transverse frequencies. Stability away from Γ wasn't calculated. Intensities are areas, averaged over directions and for a mole of the formula as it's written. A relative one has the largest as 100, and is null where symmetry forbids the line. Brackets give the direction of the field that is absorbed. Only the main shares of the kinetic energy are given.", "The values leave out spin–orbit coupling.", "The remaining notes are on the crystal's structure and ground state.", "Without spin–orbit coupling, the gap in r²SCAN+rVV10 of a compound of Pb, Bi or Po can be far wider than the real one, as it is in PbTe and Bi₂Te₃.", "With spin–orbit coupling a gap in r²SCAN+rVV10 is usually too narrow, so it needn't be nearer the real one than the gap without."], "caution": "The crystal's structure or ground state is in some doubt; see the notes after the results.", "structure": {"cell": {"a": 6.535, "b": 3.887, "c": 9.791, "beta": 92.66}, "sites": [["Bi", "2e", 0.1092, 0.25, 0.3512], ["In", "2e", 0.7436, 0.25, 0.9946], ["S", "2e", 0.0713, 0.25, 0.851], ["S", "2e", 0.4269, 0.25, 0.1474], ["S", "2e", 0.748, 0.25, 0.4799]], "relaxed_in": "r²SCAN+rVV10", "starting_structure": "a calculated one from the Materials Project"}, "values": {"infrared_active_lines": 12, "strongest_line_cm-1": 124, "its_intensity_km_per_mol": 1033, "total_intensity_km_per_mol": 3359, "highest_polar_longitudinal_frequency_cm-1": 307, "lines": [{"frequency_cm-1": 41, "symmetry": "Ag", "relative_intensity": null, "raman_active": true, "kinetic_energy": "Bi 81%"}, {"frequency_cm-1": 50, "symmetry": "Au (∥ b)", "relative_intensity": 2, "raman_active": false, "kinetic_energy": "In 43%, Bi 40%, S 17%"}, {"frequency_cm-1": 56, "symmetry": "Bg", "relative_intensity": null, "raman_active": true, "kinetic_energy": "Bi 93%"}, {"frequency_cm-1": 63, "symmetry": "Bu (⊥ b)", "relative_intensity": 10, "raman_active": false, "kinetic_energy": "In 41%, Bi 39%, S 19%"}, {"frequency_cm-1": 76, "symmetry": "Bg", "relative_intensity": null, "raman_active": true, "kinetic_energy": "In 82%, S 15%"}, {"frequency_cm-1": 77, "symmetry": "Ag", "relative_intensity": null, "raman_active": true, "kinetic_energy": "In 80%"}, {"frequency_cm-1": 78, "symmetry": "Bu (⊥ b)", "relative_intensity": 21, "raman_active": false, "kinetic_energy": "Bi 40%, In 31%, S 29%"}, {"frequency_cm-1": 103, "symmetry": "Ag", "relative_intensity": null, "raman_active": true, "kinetic_energy": "Bi 79%, S 16%"}, {"frequency_cm-1": 123, "symmetry": "Ag", "relative_intensity": null, "raman_active": true, "kinetic_energy": "In 51%, S 39%"}, {"frequency_cm-1": 124, "symmetry": "Au (∥ b)", "relative_intensity": 100, "raman_active": false, "kinetic_energy": "S 87%", "motion": "stretches Bi–S and In–S"}, {"frequency_cm-1": 154, "symmetry": "Bg", "relative_intensity": null, "raman_active": true, "kinetic_energy": "S 96%", "motion": "stretches Bi–S"}, {"frequency_cm-1": 176, "symmetry": "Bu (⊥ b)", "relative_intensity": 67, "raman_active": false, "kinetic_energy": "S 75%, In 25%", "motion": "stretches Bi–S and In–S"}, {"frequency_cm-1": 179, "symmetry": "Ag", "relative_intensity": null, "raman_active": true, "kinetic_energy": "S 73%, In 16%", "motion": "stretches Bi–S"}, {"frequency_cm-1": 190, "symmetry": "Au (∥ b)", "relative_intensity": 27, "raman_active": false, "kinetic_energy": "S 78%, In 22%", "motion": "stretches In–S"}, {"frequency_cm-1": 191, "symmetry": "Bu (⊥ b)", "relative_intensity": 52, "raman_active": false, "kinetic_energy": "S 92%", "motion": "stretches Bi–S and In–S"}, {"frequency_cm-1": 208, "symmetry": "Bu (⊥ b)", "relative_intensity": 33, "raman_active": false, "kinetic_energy": "S 77%, In 23%", "motion": "stretches In–S"}, {"frequency_cm-1": 209, "symmetry": "Bg", "relative_intensity": null, "raman_active": true, "kinetic_energy": "S 90%", "motion": "stretches In–S"}, {"frequency_cm-1": 215, "symmetry": "Ag", "relative_intensity": null, "raman_active": true, "kinetic_energy": "S 86%", "motion": "stretches In–S"}, {"frequency_cm-1": 219, "symmetry": "Au (∥ b)", "relative_intensity": 0, "raman_active": false, "kinetic_energy": "S 95%", "motion": "stretches Bi–S"}, {"frequency_cm-1": 240, "symmetry": "Bg", "relative_intensity": null, "raman_active": true, "kinetic_energy": "S 94%", "motion": "stretches In–S and Bi–S"}, {"frequency_cm-1": 241, "symmetry": "Ag", "relative_intensity": null, "raman_active": true, "kinetic_energy": "S 79%, In 19%", "motion": "stretches In–S"}, {"frequency_cm-1": 252, "symmetry": "Bu (⊥ b)", "relative_intensity": 9, "raman_active": false, "kinetic_energy": "S 83%", "motion": "stretches Bi–S"}, {"frequency_cm-1": 271, "symmetry": "Ag", "relative_intensity": null, "raman_active": true, "kinetic_energy": "S 96%", "motion": "stretches Bi–S and In–S"}, {"frequency_cm-1": 274, "symmetry": "Ag", "relative_intensity": null, "raman_active": true, "kinetic_energy": "S 92%", "motion": "stretches Bi–S"}, {"frequency_cm-1": 277, "symmetry": "Bu (⊥ b)", "relative_intensity": 0, "raman_active": false, "kinetic_energy": "S 92%", "motion": "stretches In–S"}, {"frequency_cm-1": 292, "symmetry": "Bu (⊥ b)", "relative_intensity": 3, "raman_active": false, "kinetic_energy": "S 86%", "motion": "stretches Bi–S and In–S"}, {"frequency_cm-1": 309, "symmetry": "Ag", "relative_intensity": null, "raman_active": true, "kinetic_energy": "S 97%", "motion": "stretches In–S and Bi–S"}]}, "ground_state": {"method": "r²SCAN+rVV10", "program": "dft", "energy_above_hull_meV_per_atom": 29, "magnetic_order": "none"}, "notes_on_the_results": {"notes": ["The Born charges, as means over directions and each element's atoms, are 4.67 for Bi, 3.94 for In and −2.87 for S. A line's dipole needn't follow from the mean Born charges, since their principal values run from 2.26 to 6.26 for Bi and from −4.47 to −1.03 for S.", "The remaining notes are on the crystal's structure and ground state.", "The crystal lies 29 meV per atom above another structure of this formula, one built by analogy with a form of InSbS₃, in space group Pnma."]}, "run_times": {"this_property": ["r²SCAN+rVV10 finite-difference Γ-point phonons with their ground state (10 atoms, 60 k-points): 56 s on 16 vCPUs (AMD EPYC).", "r²SCAN DFPT permittivity and Born charges with their ground state (10 atoms, 60 k-points, further k-points of its own for the field's response): 39 s on 16 vCPUs (AMD EPYC).", "Together these used 25 vCPU-minutes."]}}